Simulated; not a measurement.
{"material": "amorphous Ga₀.₆Ta₀.₄O₁.₉ on 4H-SiC", "family": "amorphous insulators on GaN and silicon carbide", "design": {"channel": "4H-SiC", "host": "Ga", "guest": "Ta", "share": 0.4, "nitrogen": 0}, "what": "one periodic stack of amorphous Ga₀.₆Ta₀.₄O₁.₉ and 4H-SiC(0001), with two interfaces", "formula": "Ga22Ta14C120H24O80Si120", "method": "Quenched from the melt with the learned potential PET-MAD, and partly relaxed in r²SCAN with the channel's inner planes held. The barriers use this stack's line-up, HSE06 edges for the channel, and dielectric-dependent PBE0 edges for the vibrating glass. The channel is two mirrored halves, whose backs are capped with hydrogen and face each other across a gap.", "check_against_measurements": {"summary": "Barriers for holes were compared with 18 photoemission values from three groups, mostly of simple oxides on GaN. A change of insulator within one group's values was 0.63 eV off, against 1.03 eV for predicting no change, but among the metal oxides alone it was hardly better than predicting no change. Barriers for electrons failed the same check (1.6 eV off, no better than no change), and oxynitrides, the interface's own dipole and the other properties are unchecked.", "properties": {"barrier for holes": {"bar": "missed, with an error in a change of 0.63 eV, where 0.5 was allowed and predicting no change gives 1.03", "least_change_taken_as_resolved": "0.65 eV"}}, "failed": {"barrier for electrons": "an error in a change of 1.63 eV, against a bar of 0.50 and 1.60 for predicting no change"}}, "known_limit": "Against 12 measured cases on GaN and SiC, ten of this method's conduction edges were within about 0.8 eV, as often high as low. MgO's was about 3 eV too low, and that of an oxide of Al and Ti 1.5 eV too high. So a change in the barrier for electrons between insulators was no better than predicting none.", "caveats": ["By our own rule, a cell is partly crystallised if its cations' strongest Bragg peak is over half a perfect crystal's. Glassy ones have 0.15 to 0.4 of it, and some lie between.", "The hybrid's gaps of these glasses can miss those of real films by about 2 eV either way. Silica's is 9.9 eV against a measured 8.9 (Afanas'ev and Stesmans, 2000), and MgO's barriers on GaN are 2.3 eV for holes and 0.1 for electrons, against a measured 1.2 and 2.8 (Supardan and colleagues, 2019)."], "quench_ps": 14.1, "partly_crystallised": false, "strongest_bragg_peak_of_the_cations": 0.282, "barriers_ev": {"electrons": 0.18, "holes": 2.576}, "r2scan_gap_at_one_k_point_ev": 2.23, "largest_force_left_ev_angstrom": 0.261, "structure_from_learned_potential": {"lattice_angstrom": [[9.228, 5.328, 0.0], [-9.228, 5.328, 0.0], [0.0, 0.0, 45.142]], "sites_fractional": [["Si", 0.9975, 0.4979, 0.6056], ["Si", 0.1671, 0.8339, 0.6079], ["Si", 0.0016, 0.0003, 0.6088], ["Si", 0.1669, 0.3365, 0.607], ["Si", 0.3335, 0.671, 0.6051], ["Si", 0.3312, 0.1671, 0.6081], ["Si", 0.4981, 0.4992, 0.6075], ["Si", 0.66, 0.8337, 0.6089], ["Si", 0.5015, 0.0058, 0.6064], ["Si", 0.6624, 0.3351, 0.6073], ["Si", 0.8386, 0.6715, 0.6077], ["Si", 0.8323, 0.168, 0.6073], ["C", 0.1644, 0.6668, 0.5932], ["C", 0.3317, 0.0009, 0.5936], ["C", 0.1658, 0.1682, 0.5938], ["C", 0.335, 0.5031, 0.593], ["C", 0.4999, 0.8372, 0.5923], ["C", 0.4974, 0.3339, 0.5933], ["C", 0.6669, 0.6685, 0.5953], ["C", 0.8311, 0.9985, 0.595], ["C", 0.668, 0.172, 0.5929], ["C", 0.8312, 0.501, 0.5934], ["C", 0.0023, 0.8355, 0.5932], ["C", 0.9992, 0.3334, 0.5924], ["Si", 0.1661, 0.6669, 0.5511], ["Si", 0.3325, 0.0001, 0.5517], ["Si", 0.1663, 0.1666, 0.5519], ["Si", 0.3338, 0.5002, 0.5512], ["Si", 0.5005, 0.8343, 0.5511], ["Si", 0.4993, 0.3333, 0.5514], ["Si", 0.6668, 0.6673, 0.5522], ["Si", 0.8327, 0.9993, 0.5523], ["Si", 0.6672, 0.168, 0.5513], ["Si", 0.8326, 0.4999, 0.5514], ["Si", 0.0006, 0.8339, 0.5516], ["Si", 0.9997, 0.3329, 0.5511], ["C", 0.1667, 0.5, 0.5375], ["C", 0.3333, 0.8333, 0.5375], ["C", 0.1667, 1.0, 0.5375], ["C", 0.3333, 0.3333, 0.5375], ["C", 0.5, 0.6667, 0.5375], ["C", 0.5, 0.1667, 0.5375], ["C", 0.6667, 0.5, 0.5375], ["C", 0.8333, 0.8333, 0.5375], ["C", 0.6667, 1.0, 0.5375], ["C", 0.8333, 0.3333, 0.5375], ["C", 0.0, 0.6667, 0.5375], ["C", 0.0, 0.1667, 0.5375], ["Si", 0.1667, 0.5, 0.4955], ["Si", 0.3333, 0.8333, 0.4955], ["Si", 0.1667, 1.0, 0.4955], ["Si", 0.3333, 0.3333, 0.4955], ["Si", 0.5, 0.6667, 0.4955], ["Si", 0.5, 0.1667, 0.4955], ["Si", 0.6667, 0.5, 0.4955], ["Si", 0.8333, 0.8333, 0.4955], ["Si", 0.6667, 1.0, 0.4955], ["Si", 0.8333, 0.3333, 0.4955], ["Si", 0.0, 0.6667, 0.4955], ["Si", 0.0, 0.1667, 0.4955], ["C", 0.1667, 0.6667, 0.4815], ["C", 0.3333, 0.0, 0.4815], ["C", 0.1667, 0.1667, 0.4815], ["C", 0.3333, 0.5, 0.4815], ["C", 0.5, 0.8333, 0.4815], ["C", 0.5, 0.3333, 0.4815], ["C", 0.6667, 0.6667, 0.4815], ["C", 0.8333, 0.0, 0.4815], ["C", 0.6667, 0.1667, 0.4815], ["C", 0.8333, 0.5, 0.4815], ["C", 0.0, 0.8333, 0.4815], ["C", 0.0, 0.3333, 0.4815], ["Si", 0.1667, 0.6667, 0.4397], ["Si", 0.3333, 0.0, 0.4397], ["Si", 0.1667, 0.1667, 0.4397], ["Si", 0.3333, 0.5, 0.4397], ["Si", 0.5, 0.8333, 0.4397], ["Si", 0.5, 0.3333, 0.4397], ["Si", 0.6667, 0.6667, 0.4397], ["Si", 0.8333, 0.0, 0.4397], ["Si", 0.6667, 0.1667, 0.4397], ["Si", 0.8333, 0.5, 0.4397], ["Si", 0.0, 0.8333, 0.4397], ["Si", 0.0, 0.3333, 0.4397], ["C", 1.0, 0.5, 0.4259], ["C", 0.1667, 0.8333, 0.4259], ["C", 0.0, 0.0, 0.4259], ["C", 0.1667, 0.3333, 0.4259], ["C", 0.3333, 0.6667, 0.4259], ["C", 0.3333, 0.1667, 0.4259], ["C", 0.5, 0.5, 0.4259], ["C", 0.6667, 0.8333, 0.4259], ["C", 0.5, 1.0, 0.4259], ["C", 0.6667, 0.3333, 0.4259], ["C", 0.8333, 0.6667, 0.4259], ["C", 0.8333, 0.1667, 0.4259], ["Si", 1.0, 0.5, 0.384], ["Si", 0.1667, 0.8333, 0.384], ["Si", 0.0, 0.0, 0.384], ["Si", 0.1667, 0.3333, 0.384], ["Si", 0.3333, 0.6667, 0.384], ["Si", 0.3333, 0.1667, 0.384], ["Si", 0.5, 0.5, 0.384], ["Si", 0.6667, 0.8333, 0.384], ["Si", 0.5, 1.0, 0.384], ["Si", 0.6667, 0.3333, 0.384], ["Si", 0.8333, 0.6667, 0.384], ["Si", 0.8333, 0.1667, 0.384], ["C", 0.1667, 0.6667, 0.37], ["C", 0.3333, 0.0, 0.37], ["C", 0.1667, 0.1667, 0.37], ["C", 0.3333, 0.5, 0.37], ["C", 0.5, 0.8333, 0.37], ["C", 0.5, 0.3333, 0.37], ["C", 0.6667, 0.6667, 0.37], ["C", 0.8333, 0.0, 0.37], ["C", 0.6667, 0.1667, 0.37], ["C", 0.8333, 0.5, 0.37], ["C", 0.0, 0.8333, 0.37], ["C", 0.0, 0.3333, 0.37], ["H", 0.1667, 0.6667, 0.3463], ["H", 0.3333, 0.0, 0.3463], ["H", 0.1667, 0.1667, 0.3463], ["H", 0.3333, 0.5, 0.3463], ["H", 0.5, 0.8333, 0.3463], ["H", 0.5, 0.3333, 0.3463], ["H", 0.6667, 0.6667, 0.3463], ["H", 0.8333, 0.0, 0.3463], ["H", 0.6667, 0.1667, 0.3463], ["H", 0.8333, 0.5, 0.3463], ["H", 0.0, 0.8333, 0.3463], ["H", 0.0, 0.3333, 0.3463], ["Si", 0.9985, 0.5, 0.9992], ["Si", 0.1602, 0.8343, 0.9971], ["Si", 0.9997, 0.0057, 0.0012], ["Si", 0.1665, 0.3367, 0.0004], ["Si", 0.3373, 0.6731, 0.9988], ["Si", 0.3316, 0.1687, 0.0011], ["Si", 0.5017, 0.5048, 0.0001], ["Si", 0.6665, 0.8373, 0.0007], ["Si", 0.4994, 0.0042, 0.0003], ["Si", 0.6654, 0.3394, 0.9995], ["Si", 0.833, 0.67, 0.0001], ["Si", 0.8341, 0.17, 0.0008], ["C", 0.167, 0.6702, 0.012], ["C", 0.3291, 0.0, 0.0133], ["C", 0.1674, 0.17, 0.0146], ["C", 0.3342, 0.5045, 0.0132], ["C", 0.5006, 0.8378, 0.0141], ["C", 0.4983, 0.3357, 0.0141], ["C", 0.6669, 0.6702, 0.0143], ["C", 0.8325, 0.0025, 0.0146], ["C", 0.667, 0.1725, 0.0136], ["C", 0.8323, 0.5029, 0.0137], ["C", 0.9984, 0.8368, 0.0136], ["C", 0.0005, 0.3357, 0.0145], ["Si", 0.167, 0.6676, 0.0547], ["Si", 0.332, 0.9994, 0.0554], ["Si", 0.1669, 0.1671, 0.0562], ["Si", 0.3335, 0.5011, 0.0554], ["Si", 0.4999, 0.834, 0.0558], ["Si", 0.4998, 0.3337, 0.0559], ["Si", 0.6668, 0.6672, 0.0559], ["Si", 0.8331, 0.0002, 0.0561], ["Si", 0.6669, 0.1681, 0.0556], ["Si", 0.833, 0.5001, 0.0555], ["Si", 0.9999, 0.8337, 0.0555], ["Si", 0.0001, 0.3339, 0.0558], ["C", 0.1667, 0.5, 0.0696], ["C", 0.3333, 0.8333, 0.0696], ["C", 0.1667, 1.0, 0.0696], ["C", 0.3333, 0.3333, 0.0696], ["C", 0.5, 0.6667, 0.0696], ["C", 0.5, 0.1667, 0.0696], ["C", 0.6667, 0.5, 0.0696], ["C", 0.8333, 0.8333, 0.0696], ["C", 0.6667, 1.0, 0.0696], ["C", 0.8333, 0.3333, 0.0696], ["C", 0.0, 0.6667, 0.0696], ["C", 0.0, 0.1667, 0.0696], ["Si", 0.1667, 0.5, 0.1116], ["Si", 0.3333, 0.8333, 0.1116], ["Si", 0.1667, 1.0, 0.1116], ["Si", 0.3333, 0.3333, 0.1116], ["Si", 0.5, 0.6667, 0.1116], ["Si", 0.5, 0.1667, 0.1116], ["Si", 0.6667, 0.5, 0.1116], ["Si", 0.8333, 0.8333, 0.1116], ["Si", 0.6667, 1.0, 0.1116], ["Si", 0.8333, 0.3333, 0.1116], ["Si", 0.0, 0.6667, 0.1116], ["Si", 0.0, 0.1667, 0.1116], ["C", 0.1667, 0.6667, 0.1255], ["C", 0.3333, 0.0, 0.1255], ["C", 0.1667, 0.1667, 0.1255], ["C", 0.3333, 0.5, 0.1255], ["C", 0.5, 0.8333, 0.1255], ["C", 0.5, 0.3333, 0.1255], ["C", 0.6667, 0.6667, 0.1255], ["C", 0.8333, 0.0, 0.1255], ["C", 0.6667, 0.1667, 0.1255], ["C", 0.8333, 0.5, 0.1255], ["C", 0.0, 0.8333, 0.1255], ["C", 0.0, 0.3333, 0.1255], ["Si", 0.1667, 0.6667, 0.1673], ["Si", 0.3333, 0.0, 0.1673], ["Si", 0.1667, 0.1667, 0.1673], ["Si", 0.3333, 0.5, 0.1673], ["Si", 0.5, 0.8333, 0.1673], ["Si", 0.5, 0.3333, 0.1673], ["Si", 0.6667, 0.6667, 0.1673], ["Si", 0.8333, 0.0, 0.1673], ["Si", 0.6667, 0.1667, 0.1673], ["Si", 0.8333, 0.5, 0.1673], ["Si", 0.0, 0.8333, 0.1673], ["Si", 0.0, 0.3333, 0.1673], ["C", 1.0, 0.5, 0.1812], ["C", 0.1667, 0.8333, 0.1812], ["C", 0.0, 0.0, 0.1812], ["C", 0.1667, 0.3333, 0.1812], ["C", 0.3333, 0.6667, 0.1812], ["C", 0.3333, 0.1667, 0.1812], ["C", 0.5, 0.5, 0.1812], ["C", 0.6667, 0.8333, 0.1812], ["C", 0.5, 1.0, 0.1812], ["C", 0.6667, 0.3333, 0.1812], ["C", 0.8333, 0.6667, 0.1812], ["C", 0.8333, 0.1667, 0.1812], ["Si", 1.0, 0.5, 0.2231], ["Si", 0.1667, 0.8333, 0.2231], ["Si", 0.0, 0.0, 0.2231], ["Si", 0.1667, 0.3333, 0.2231], ["Si", 0.3333, 0.6667, 0.2231], ["Si", 0.3333, 0.1667, 0.2231], ["Si", 0.5, 0.5, 0.2231], ["Si", 0.6667, 0.8333, 0.2231], ["Si", 0.5, 1.0, 0.2231], ["Si", 0.6667, 0.3333, 0.2231], ["Si", 0.8333, 0.6667, 0.2231], ["Si", 0.8333, 0.1667, 0.2231], ["C", 0.1667, 0.6667, 0.2371], ["C", 0.3333, 0.0, 0.2371], ["C", 0.1667, 0.1667, 0.2371], ["C", 0.3333, 0.5, 0.2371], ["C", 0.5, 0.8333, 0.2371], ["C", 0.5, 0.3333, 0.2371], ["C", 0.6667, 0.6667, 0.2371], ["C", 0.8333, 0.0, 0.2371], ["C", 0.6667, 0.1667, 0.2371], ["C", 0.8333, 0.5, 0.2371], ["C", 0.0, 0.8333, 0.2371], ["C", 0.0, 0.3333, 0.2371], ["H", 0.1667, 0.6667, 0.2608], ["H", 0.3333, 0.0, 0.2608], ["H", 0.1667, 0.1667, 0.2608], ["H", 0.3333, 0.5, 0.2608], ["H", 0.5, 0.8333, 0.2608], ["H", 0.5, 0.3333, 0.2608], ["H", 0.6667, 0.6667, 0.2608], ["H", 0.8333, 0.0, 0.2608], ["H", 0.6667, 0.1667, 0.2608], ["H", 0.8333, 0.5, 0.2608], ["H", 0.0, 0.8333, 0.2608], ["H", 0.0, 0.3333, 0.2608], ["O", 0.835, 0.5785, 0.7995], ["Ta", 0.5427, 0.1173, 0.8302], ["Ga", 0.2237, 0.3969, 0.7073], ["Ta", 0.4822, 0.7447, 0.9278], ["Ta", 0.927, 0.5335, 0.722], ["O", 0.2633, 0.4227, 0.7478], ["O", 0.3298, 0.1709, 0.9631], ["O", 0.1887, 0.9529, 0.7027], ["O", 0.0582, 0.6563, 0.6918], ["O", 0.5018, 0.2907, 0.8381], ["O", 0.1724, 0.7844, 0.827], ["O", 0.3562, 0.0664, 0.807], ["O", 0.4969, 0.2209, 0.7041], ["O", 0.8885, 0.1363, 0.9129], ["O", 0.1409, 0.8343, 0.9613], ["Ta", 0.2511, 0.8007, 0.8711], ["O", 0.8615, 0.6733, 0.644], ["O", 0.6312, 0.528, 0.7453], ["Ga", 0.0047, 0.7819, 0.9316], ["O", 0.3986, 0.9926, 0.7484], ["O", 0.9162, 0.8825, 0.7999], ["O", 0.6458, 0.6918, 0.9175], ["O", 0.9124, 0.8422, 0.6997], ["Ga", 0.1719, 0.1818, 0.9447], ["Ga", 0.827, 0.2706, 0.7782], ["O", 0.3384, 0.1718, 0.644], ["O", 0.7457, 0.8341, 0.7493], ["O", 0.6414, 0.6124, 0.8608], ["O", 0.0377, 0.2587, 0.6972], ["Ga", 0.2358, 0.7173, 0.6731], ["Ga", 0.4513, 0.6225, 0.6661], ["O", 0.8438, 0.6283, 0.9092], ["O", 0.7876, 0.3843, 0.7512], ["Ga", 0.3616, 0.2423, 0.8078], ["O", 0.9868, 0.486, 0.9639], ["O", 0.8927, 0.1253, 0.8041], ["Ta", 0.0753, 0.2744, 0.82], ["O", 0.1651, 0.3281, 0.9644], ["Ga", 0.9971, 0.0946, 0.887], ["O", 0.7613, 0.5367, 0.6972], ["Ta", 0.6905, 0.13, 0.8994], ["O", 0.3797, 0.3697, 0.6995], ["Ga", 0.846, 0.1885, 0.711], ["O", 0.4981, 0.0152, 0.9648], ["O", 0.8309, 0.6651, 0.9637], ["O", 0.6263, 0.8207, 0.6455], ["Ga", 0.493, 0.1657, 0.946], ["O", 0.6927, 0.0261, 0.7006], ["Ta", 0.3317, 0.9022, 0.7836], ["O", 0.6555, 0.3545, 0.6446], ["Ga", 0.8247, 0.9797, 0.9404], ["O", 0.9845, 0.4848, 0.6428], ["O", 0.0437, 0.2671, 0.8608], ["Ta", 0.8067, 0.7563, 0.8792], ["O", 0.4025, 0.9837, 0.8592], ["O", 0.4707, 0.3171, 0.7738], ["O", 0.6959, 0.1548, 0.858], ["O", 0.0466, 0.0406, 0.7497], ["Ga", 0.6807, 0.4326, 0.7779], ["O", 0.4877, 0.4906, 0.6448], ["O", 0.1295, 0.8477, 0.7743], ["O", 0.5176, 0.9635, 0.8059], ["Ta", 0.9855, 0.7567, 0.8106], ["Ga", 0.9985, 0.3239, 0.6609], ["O", 0.9224, 0.8952, 0.9163], ["Ga", 0.4747, 0.3497, 0.732], ["O", 0.515, 0.1156, 0.9095], ["O", 0.8367, 0.1745, 0.6434], ["O", 0.7922, 0.3107, 0.9156], ["O", 0.8548, 0.9429, 0.8655], ["Ga", 0.0427, 0.8718, 0.6685], ["O", 0.6815, 0.2648, 0.8012], ["Ta", 0.2017, 0.5179, 0.773], ["O", 0.5857, 0.6787, 0.6963], ["Ga", 0.5913, 0.9543, 0.6679], ["O", 0.9175, 0.6906, 0.7414], ["O", 0.3845, 0.5628, 0.9082], ["O", 0.1746, 0.1858, 0.9051], ["O", 0.1661, 0.8243, 0.6449], ["Ta", 0.2229, 0.4546, 0.8837], ["Ga", 0.3868, 0.0184, 0.7076], ["O", 0.0101, 0.3936, 0.7944], ["O", 0.5221, 0.5148, 0.9641], ["O", 0.2161, 0.6048, 0.8634], ["Ga", 0.8291, 0.4998, 0.6619], ["O", 0.0112, 0.9905, 0.6443], ["Ga", 0.4679, 0.3108, 0.6681], ["O", 0.3212, 0.7166, 0.7773], ["O", 0.129, 0.815, 0.8971], ["O", 0.669, 0.8446, 0.9643], ["O", 0.3372, 0.6811, 0.6415], ["O", 0.3267, 0.386, 0.8601], ["Ta", 0.8833, 0.9942, 0.7706], ["O", 0.8404, 0.1647, 0.9647], ["O", 0.9346, 0.7483, 0.851], ["O", 0.249, 0.4516, 0.8086], ["Ta", 0.7362, 0.6968, 0.7182], ["O", 0.0041, 0.0255, 0.9646], ["O", 0.3663, 0.6887, 0.9629], ["Ta", 0.6635, 0.5361, 0.934], ["O", 0.3725, 0.7966, 0.9037], ["O", 0.4028, 0.8723, 0.6895], ["Ga", 0.5071, 0.4195, 0.8675], ["O", 0.0938, 0.4163, 0.9133], ["O", 0.8704, 0.3646, 0.6938], ["Ga", 0.0649, 0.8862, 0.7346], ["O", 0.515, 0.0246, 0.6416], ["O", 0.6435, 0.9362, 0.9152], ["O", 0.2823, 0.5712, 0.6897], ["O", 0.8481, 0.1512, 0.7514], ["O", 0.1691, 0.1732, 0.8112], ["O", 0.0767, 0.5286, 0.7435], ["Ga", 0.946, 0.3331, 0.9393], ["O", 0.644, 0.3434, 0.9626], ["O", 0.1641, 0.3512, 0.6426], ["O", 0.55, 0.3947, 0.9064]]}, "structure_after_r2scan": {"lattice_angstrom": [[9.228, 5.328, 0.0], [-9.228, 5.328, 0.0], [0.0, 0.0, 45.142]], "sites_fractional": [["Si", 0.9973, 0.4949, 0.606], ["Si", 0.1669, 0.8309, 0.6085], ["Si", 0.0041, 0.9982, 0.6094], ["Si", 0.1684, 0.336, 0.607], ["Si", 0.3346, 0.6674, 0.6058], ["Si", 0.333, 0.1643, 0.6081], ["Si", 0.4993, 0.4978, 0.6063], ["Si", 0.6627, 0.8304, 0.6075], ["Si", 0.5028, 0.0025, 0.6069], ["Si", 0.6627, 0.331, 0.6064], ["Si", 0.8356, 0.6688, 0.6067], ["Si", 0.8328, 0.164, 0.6067], ["C", 0.1648, 0.664, 0.5939], ["C", 0.3328, 0.9978, 0.5939], ["C", 0.1674, 0.1669, 0.5943], ["C", 0.3346, 0.5006, 0.5926], ["C", 0.5006, 0.8347, 0.5925], ["C", 0.4981, 0.3307, 0.5931], ["C", 0.667, 0.6667, 0.5936], ["C", 0.8337, 0.9965, 0.5948], ["C", 0.6686, 0.1684, 0.5928], ["C", 0.8314, 0.4984, 0.5932], ["C", 0.0025, 0.8335, 0.5934], ["C", 0.9992, 0.3307, 0.5926], ["Si", 0.1662, 0.6664, 0.5515], ["Si", 0.3328, 0.9993, 0.5518], ["Si", 0.1667, 0.1664, 0.552], ["Si", 0.3335, 0.4999, 0.5511], ["Si", 0.5003, 0.8338, 0.5512], ["Si", 0.4993, 0.3324, 0.5513], ["Si", 0.6668, 0.6672, 0.5515], ["Si", 0.8335, 0.9989, 0.552], ["Si", 0.6671, 0.1673, 0.5512], ["Si", 0.8327, 0.4994, 0.5512], ["Si", 0.0008, 0.8339, 0.5517], ["Si", 0.9997, 0.3326, 0.5511], ["C", 0.1667, 0.5, 0.5375], ["C", 0.3333, 0.8333, 0.5375], ["C", 0.1667, 1.0, 0.5375], ["C", 0.3333, 0.3333, 0.5375], ["C", 0.5, 0.6667, 0.5375], ["C", 0.5, 0.1667, 0.5375], ["C", 0.6667, 0.5, 0.5375], ["C", 0.8333, 0.8333, 0.5375], ["C", 0.6667, 1.0, 0.5375], ["C", 0.8333, 0.3333, 0.5375], ["C", 0.0, 0.6667, 0.5375], ["C", 0.0, 0.1667, 0.5375], ["Si", 0.1667, 0.5, 0.4955], ["Si", 0.3333, 0.8333, 0.4955], ["Si", 0.1667, 1.0, 0.4955], ["Si", 0.3333, 0.3333, 0.4955], ["Si", 0.5, 0.6667, 0.4955], ["Si", 0.5, 0.1667, 0.4955], ["Si", 0.6667, 0.5, 0.4955], ["Si", 0.8333, 0.8333, 0.4955], ["Si", 0.6667, 1.0, 0.4955], ["Si", 0.8333, 0.3333, 0.4955], ["Si", 0.0, 0.6667, 0.4955], ["Si", 0.0, 0.1667, 0.4955], ["C", 0.1667, 0.6667, 0.4815], ["C", 0.3333, 0.0, 0.4815], ["C", 0.1667, 0.1667, 0.4815], ["C", 0.3333, 0.5, 0.4815], ["C", 0.5, 0.8333, 0.4815], ["C", 0.5, 0.3333, 0.4815], ["C", 0.6667, 0.6667, 0.4815], ["C", 0.8333, 0.0, 0.4815], ["C", 0.6667, 0.1667, 0.4815], ["C", 0.8333, 0.5, 0.4815], ["C", 0.0, 0.8333, 0.4815], ["C", 0.0, 0.3333, 0.4815], ["Si", 0.1667, 0.6667, 0.4397], ["Si", 0.3333, 0.0, 0.4397], ["Si", 0.1667, 0.1667, 0.4397], ["Si", 0.3333, 0.5, 0.4397], ["Si", 0.5, 0.8333, 0.4397], ["Si", 0.5, 0.3333, 0.4397], ["Si", 0.6667, 0.6667, 0.4397], ["Si", 0.8333, 0.0, 0.4397], ["Si", 0.6667, 0.1667, 0.4397], ["Si", 0.8333, 0.5, 0.4397], ["Si", 0.0, 0.8333, 0.4397], ["Si", 0.0, 0.3333, 0.4397], ["C", 1.0, 0.5, 0.4259], ["C", 0.1667, 0.8333, 0.4259], ["C", 0.0, 0.0, 0.4259], ["C", 0.1667, 0.3333, 0.4259], ["C", 0.3333, 0.6667, 0.4259], ["C", 0.3333, 0.1667, 0.4259], ["C", 0.5, 0.5, 0.4259], ["C", 0.6667, 0.8333, 0.4259], ["C", 0.5, 1.0, 0.4259], ["C", 0.6667, 0.3333, 0.4259], ["C", 0.8333, 0.6667, 0.4259], ["C", 0.8333, 0.1667, 0.4259], ["Si", 1.0, 0.5, 0.384], ["Si", 0.1667, 0.8333, 0.384], ["Si", 0.0, 0.0, 0.384], ["Si", 0.1667, 0.3333, 0.384], ["Si", 0.3333, 0.6667, 0.384], ["Si", 0.3333, 0.1667, 0.384], ["Si", 0.5, 0.5, 0.384], ["Si", 0.6667, 0.8333, 0.384], ["Si", 0.5, 1.0, 0.384], ["Si", 0.6667, 0.3333, 0.384], ["Si", 0.8333, 0.6667, 0.384], ["Si", 0.8333, 0.1667, 0.384], ["C", 0.1667, 0.6667, 0.37], ["C", 0.3333, 0.0, 0.37], ["C", 0.1667, 0.1667, 0.37], ["C", 0.3333, 0.5, 0.37], ["C", 0.5, 0.8333, 0.37], ["C", 0.5, 0.3333, 0.37], ["C", 0.6667, 0.6667, 0.37], ["C", 0.8333, 0.0, 0.37], ["C", 0.6667, 0.1667, 0.37], ["C", 0.8333, 0.5, 0.37], ["C", 0.0, 0.8333, 0.37], ["C", 0.0, 0.3333, 0.37], ["H", 0.1667, 0.6667, 0.3463], ["H", 0.3333, 0.0, 0.3463], ["H", 0.1667, 0.1667, 0.3463], ["H", 0.3333, 0.5, 0.3463], ["H", 0.5, 0.8333, 0.3463], ["H", 0.5, 0.3333, 0.3463], ["H", 0.6667, 0.6667, 0.3463], ["H", 0.8333, 0.0, 0.3463], ["H", 0.6667, 0.1667, 0.3463], ["H", 0.8333, 0.5, 0.3463], ["H", 0.0, 0.8333, 0.3463], ["H", 0.0, 0.3333, 0.3463], ["Si", 0.9979, 0.4976, 0.9992], ["Si", 0.1611, 0.8315, 0.9973], ["Si", 0.9988, 0.0018, 0.0011], ["Si", 0.1662, 0.3344, 0.0004], ["Si", 0.3374, 0.6693, 0.9991], ["Si", 0.3316, 0.1657, 0.001], ["Si", 0.5021, 0.5026, 0.9997], ["Si", 0.6669, 0.8331, 0.001], ["Si", 0.4999, 0.0016, 0.0004], ["Si", 0.6645, 0.3351, 0.0], ["Si", 0.8325, 0.666, 0.0], ["Si", 0.8339, 0.1671, 0.0009], ["C", 0.1671, 0.6673, 0.0118], ["C", 0.3296, 0.9978, 0.0132], ["C", 0.1668, 0.1671, 0.0142], ["C", 0.3346, 0.5014, 0.0132], ["C", 0.501, 0.8352, 0.0139], ["C", 0.4979, 0.3335, 0.0138], ["C", 0.6668, 0.6667, 0.0143], ["C", 0.8323, 0.9997, 0.0145], ["C", 0.667, 0.1696, 0.0138], ["C", 0.832, 0.4997, 0.0137], ["C", 0.9983, 0.8337, 0.0133], ["C", 0.0004, 0.3339, 0.0144], ["Si", 0.167, 0.667, 0.0547], ["Si", 0.3319, 0.9989, 0.0554], ["Si", 0.1668, 0.1666, 0.056], ["Si", 0.3336, 0.5004, 0.0554], ["Si", 0.5, 0.8336, 0.0557], ["Si", 0.4996, 0.3334, 0.0558], ["Si", 0.6667, 0.6665, 0.0559], ["Si", 0.833, 0.9996, 0.0561], ["Si", 0.667, 0.1677, 0.0557], ["Si", 0.8328, 0.4995, 0.0556], ["Si", 0.9997, 0.8331, 0.0554], ["Si", 0.0001, 0.3337, 0.0558], ["C", 0.1667, 0.5, 0.0696], ["C", 0.3333, 0.8333, 0.0696], ["C", 0.1667, 1.0, 0.0696], ["C", 0.3333, 0.3333, 0.0696], ["C", 0.5, 0.6667, 0.0696], ["C", 0.5, 0.1667, 0.0696], ["C", 0.6667, 0.5, 0.0696], ["C", 0.8333, 0.8333, 0.0696], ["C", 0.6667, 1.0, 0.0696], ["C", 0.8333, 0.3333, 0.0696], ["C", 0.0, 0.6667, 0.0696], ["C", 0.0, 0.1667, 0.0696], ["Si", 0.1667, 0.5, 0.1116], ["Si", 0.3333, 0.8333, 0.1116], ["Si", 0.1667, 1.0, 0.1116], ["Si", 0.3333, 0.3333, 0.1116], ["Si", 0.5, 0.6667, 0.1116], ["Si", 0.5, 0.1667, 0.1116], ["Si", 0.6667, 0.5, 0.1116], ["Si", 0.8333, 0.8333, 0.1116], ["Si", 0.6667, 1.0, 0.1116], ["Si", 0.8333, 0.3333, 0.1116], ["Si", 0.0, 0.6667, 0.1116], ["Si", 0.0, 0.1667, 0.1116], ["C", 0.1667, 0.6667, 0.1255], ["C", 0.3333, 0.0, 0.1255], ["C", 0.1667, 0.1667, 0.1255], ["C", 0.3333, 0.5, 0.1255], ["C", 0.5, 0.8333, 0.1255], ["C", 0.5, 0.3333, 0.1255], ["C", 0.6667, 0.6667, 0.1255], ["C", 0.8333, 0.0, 0.1255], ["C", 0.6667, 0.1667, 0.1255], ["C", 0.8333, 0.5, 0.1255], ["C", 0.0, 0.8333, 0.1255], ["C", 0.0, 0.3333, 0.1255], ["Si", 0.1667, 0.6667, 0.1673], ["Si", 0.3333, 0.0, 0.1673], ["Si", 0.1667, 0.1667, 0.1673], ["Si", 0.3333, 0.5, 0.1673], ["Si", 0.5, 0.8333, 0.1673], ["Si", 0.5, 0.3333, 0.1673], ["Si", 0.6667, 0.6667, 0.1673], ["Si", 0.8333, 0.0, 0.1673], ["Si", 0.6667, 0.1667, 0.1673], ["Si", 0.8333, 0.5, 0.1673], ["Si", 0.0, 0.8333, 0.1673], ["Si", 0.0, 0.3333, 0.1673], ["C", 1.0, 0.5, 0.1812], ["C", 0.1667, 0.8333, 0.1812], ["C", 0.0, 0.0, 0.1812], ["C", 0.1667, 0.3333, 0.1812], ["C", 0.3333, 0.6667, 0.1812], ["C", 0.3333, 0.1667, 0.1812], ["C", 0.5, 0.5, 0.1812], ["C", 0.6667, 0.8333, 0.1812], ["C", 0.5, 1.0, 0.1812], ["C", 0.6667, 0.3333, 0.1812], ["C", 0.8333, 0.6667, 0.1812], ["C", 0.8333, 0.1667, 0.1812], ["Si", 1.0, 0.5, 0.2231], ["Si", 0.1667, 0.8333, 0.2231], ["Si", 0.0, 0.0, 0.2231], ["Si", 0.1667, 0.3333, 0.2231], ["Si", 0.3333, 0.6667, 0.2231], ["Si", 0.3333, 0.1667, 0.2231], ["Si", 0.5, 0.5, 0.2231], ["Si", 0.6667, 0.8333, 0.2231], ["Si", 0.5, 1.0, 0.2231], ["Si", 0.6667, 0.3333, 0.2231], ["Si", 0.8333, 0.6667, 0.2231], ["Si", 0.8333, 0.1667, 0.2231], ["C", 0.1667, 0.6667, 0.2371], ["C", 0.3333, 0.0, 0.2371], ["C", 0.1667, 0.1667, 0.2371], ["C", 0.3333, 0.5, 0.2371], ["C", 0.5, 0.8333, 0.2371], ["C", 0.5, 0.3333, 0.2371], ["C", 0.6667, 0.6667, 0.2371], ["C", 0.8333, 0.0, 0.2371], ["C", 0.6667, 0.1667, 0.2371], ["C", 0.8333, 0.5, 0.2371], ["C", 0.0, 0.8333, 0.2371], ["C", 0.0, 0.3333, 0.2371], ["H", 0.1667, 0.6667, 0.2608], ["H", 0.3333, 0.0, 0.2608], ["H", 0.1667, 0.1667, 0.2608], ["H", 0.3333, 0.5, 0.2608], ["H", 0.5, 0.8333, 0.2608], ["H", 0.5, 0.3333, 0.2608], ["H", 0.6667, 0.6667, 0.2608], ["H", 0.8333, 0.0, 0.2608], ["H", 0.6667, 0.1667, 0.2608], ["H", 0.8333, 0.5, 0.2608], ["H", 0.0, 0.8333, 0.2608], ["H", 0.0, 0.3333, 0.2608], ["O", 0.852, 0.5415, 0.8003], ["Ta", 0.5577, 0.0888, 0.8302], ["Ga", 0.2622, 0.3824, 0.7009], ["Ta", 0.486, 0.7117, 0.9293], ["Ta", 0.9662, 0.506, 0.7222], ["O", 0.3224, 0.3971, 0.742], ["O", 0.3289, 0.1667, 0.9628], ["O", 0.2245, 0.9465, 0.7047], ["O", 0.1111, 0.635, 0.6963], ["O", 0.5104, 0.2623, 0.8376], ["O", 0.1887, 0.7513, 0.828], ["O", 0.3834, 0.0405, 0.8046], ["O", 0.5206, 0.1964, 0.7062], ["O", 0.8795, 0.1079, 0.9128], ["O", 0.1447, 0.8306, 0.9613], ["Ta", 0.2607, 0.7682, 0.8722], ["O", 0.845, 0.6658, 0.6427], ["O", 0.6622, 0.5047, 0.745], ["Ga", 0.013, 0.7642, 0.931], ["O", 0.4147, 0.9387, 0.75], ["O", 0.9321, 0.8448, 0.8011], ["O", 0.6507, 0.6725, 0.916], ["O", 0.9532, 0.8289, 0.7012], ["Ga", 0.1693, 0.1769, 0.9457], ["Ga", 0.8755, 0.2508, 0.7825], ["O", 0.3388, 0.1607, 0.6443], ["O", 0.7824, 0.8164, 0.7495], ["O", 0.6427, 0.5829, 0.8595], ["O", 0.0737, 0.2403, 0.6954], ["Ga", 0.2818, 0.7057, 0.6771], ["Ga", 0.5034, 0.636, 0.665], ["O", 0.8464, 0.6069, 0.9097], ["O", 0.8386, 0.3658, 0.7543], ["Ga", 0.3779, 0.2165, 0.8054], ["O", 0.9847, 0.485, 0.9636], ["O", 0.939, 0.1084, 0.8058], ["Ta", 0.1282, 0.2468, 0.8235], ["O", 0.1641, 0.3253, 0.9644], ["Ga", 0.9899, 0.0683, 0.8871], ["O", 0.8082, 0.5207, 0.6979], ["Ta", 0.6793, 0.1022, 0.9013], ["O", 0.4196, 0.355, 0.6953], ["Ga", 0.8909, 0.1642, 0.7135], ["O", 0.5009, 0.0132, 0.9648], ["O", 0.8297, 0.6564, 0.9634], ["O", 0.6406, 0.8213, 0.6448], ["Ga", 0.4882, 0.1559, 0.9453], ["O", 0.7335, 0.0148, 0.6995], ["Ta", 0.3491, 0.859, 0.7861], ["O", 0.6587, 0.3418, 0.6445], ["Ga", 0.825, 0.9545, 0.9396], ["O", 0.9759, 0.4731, 0.6431], ["O", 0.0466, 0.2372, 0.8613], ["Ta", 0.8077, 0.7259, 0.8784], ["O", 0.4149, 0.9486, 0.8591], ["O", 0.4984, 0.2842, 0.7722], ["O", 0.7021, 0.1304, 0.8603], ["O", 0.0825, 0.0144, 0.7528], ["Ga", 0.7068, 0.3964, 0.7766], ["O", 0.499, 0.4932, 0.6423], ["O", 0.1501, 0.812, 0.7761], ["O", 0.5345, 0.9278, 0.8084], ["Ta", 0.0001, 0.719, 0.812], ["Ga", 0.9962, 0.3102, 0.662], ["O", 0.9321, 0.8786, 0.9151], ["Ga", 0.4827, 0.345, 0.7334], ["O", 0.5031, 0.0948, 0.9093], ["O", 0.8335, 0.1612, 0.6434], ["O", 0.7797, 0.285, 0.9171], ["O", 0.8567, 0.9111, 0.8646], ["Ga", 0.086, 0.9034, 0.6697], ["O", 0.7114, 0.2291, 0.802], ["Ta", 0.2452, 0.4755, 0.7705], ["O", 0.6373, 0.6642, 0.6946], ["Ga", 0.6339, 0.9761, 0.6661], ["O", 0.9514, 0.6629, 0.7416], ["O", 0.3787, 0.5215, 0.9108], ["O", 0.1705, 0.1887, 0.9059], ["O", 0.1662, 0.8218, 0.6453], ["Ta", 0.2145, 0.4159, 0.887], ["Ga", 0.4191, 0.9995, 0.7112], ["O", 0.0715, 0.3732, 0.7966], ["O", 0.5238, 0.514, 0.9632], ["O", 0.223, 0.5687, 0.8642], ["Ga", 0.8299, 0.504, 0.6588], ["O", 0.0176, 0.9926, 0.6452], ["Ga", 0.486, 0.2642, 0.6694], ["O", 0.3423, 0.6695, 0.7805], ["O", 0.137, 0.7868, 0.8973], ["O", 0.6719, 0.8298, 0.9644], ["O", 0.3476, 0.6742, 0.6418], ["O", 0.3174, 0.3567, 0.8568], ["Ta", 0.9184, 0.9702, 0.7729], ["O", 0.8403, 0.161, 0.965], ["O", 0.9405, 0.7125, 0.8518], ["O", 0.3053, 0.3752, 0.7993], ["Ta", 0.7754, 0.6785, 0.7193], ["O", 0.0021, 0.0187, 0.9642], ["O", 0.3675, 0.6782, 0.9631], ["Ta", 0.666, 0.5148, 0.9346], ["O", 0.3754, 0.7577, 0.904], ["O", 0.4457, 0.8696, 0.6899], ["Ga", 0.5028, 0.3904, 0.8658], ["O", 0.0779, 0.3998, 0.9129], ["O", 0.9003, 0.3349, 0.6963], ["Ga", 0.0972, 0.8593, 0.7358], ["O", 0.5242, 0.0223, 0.6424], ["O", 0.6349, 0.9085, 0.9159], ["O", 0.343, 0.5732, 0.6911], ["O", 0.8892, 0.1307, 0.7536], ["O", 0.1845, 0.1112, 0.8179], ["O", 0.1154, 0.4764, 0.742], ["Ga", 0.9381, 0.3259, 0.9407], ["O", 0.6414, 0.3373, 0.9625], ["O", 0.163, 0.3533, 0.6427], ["O", 0.55, 0.3793, 0.9058]]}, "definitions": "The barrier for holes is the channel's valence edge less the insulator's, and that for electrons is the insulator's conduction edge less the channel's. By our own rule, the glass's valence edge passes over one filled level for every 20 anions, which in oxides usually puts it 0.2 to 0.7 eV under the highest, and with nitrogen can put it further. Its conduction edge passes over up to as many empty levels that are spread over fewer than ten atoms.", "run_times": ["r²SCAN and HSE06 on the channel's crystal (8 atoms): 8 s on 16 vCPUs (Intel Xeon).", "melt, quench and vibrations of the glass with PET-MAD, 6 runs (110 atoms): 1,133 to 1,298 s each on 4 vCPUs (Intel Xeon).", "r²SCAN relaxation of the glass in the DFT code, 6 runs (110 atoms): 248 to 396 s each on 16 vCPUs (AMD EPYC, Intel Xeon).", "levels of the glass in the DFT code, once with HSE06 and twice with dielectric-dependent PBE0, 6 runs (110 atoms): 344 to 570 s each on 16 vCPUs (AMD EPYC).", "melt and quench of the insulator on the channel with PET-MAD, 10 runs (284 atoms): 977 to 1,609 s each on 16 vCPUs (AMD EPYC, Intel Xeon).", "r²SCAN relaxation of the stack in the DFT code, 10 runs (380 atoms): 268 to 787 s each on 16 vCPUs (Intel Xeon)."]}